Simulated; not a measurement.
{"formula": "C12H13NO2", "space_group": "P2_1", "property": "relaxed structure and formation energy", "method": {"name": "r²SCAN+rVV10", "program": "dft", "known_error": "On molecular and organic crystals with hydrogen in our tests, none with a Hubbard U, it put 14 formation energies 0.1 eV per atom below their measured enthalpies, and made volumes 5% too small, on average. Its competing phases and elements may have used any of our builds. Put on one zero, their energies agreed within 0.13 meV per atom in nine of ten, but about one magnetic run in fifty ended in another state."}, "notes": ["A learned potential took the relaxation's first steps, and DFT finished it. No distortion of lower symmetry was looked for, except any that an order of spins or orbitals brings, so the crystal may be unstable against one.", "The hull is built from a list of measured and predicted phases of these elements, in the same method. Most of those were relaxed by a learned potential and then loosely by DFT, which in a few left the potential's cell as it was.", "The formation energy leaves out zero-point energy, which matters with so much hydrogen.", "The cohesive energy is relative to free atoms, and not to free molecules.", "An organic compound can lie far above the hull and still keep, since its bonds change only over high barriers.", "The groups are judged by their atoms' distances, and leave out bonds to metals.", "A label such as C1 counts that element's sites, in the structure's order.", "The formation energy is relative to graphite, H₂ molecules, O₂ molecules and N₂ molecules.", "Our list of phases has no other structure of this formula, so none was compared.", "In a crystal of molecules, the gap in r²SCAN+rVV10 was typically 35 to 45% narrower than by G₀W₀ in our tests."], "structure": {"cell": {"a": 7.956, "b": 5.683, "c": 11.047, "beta": 89.99}, "sites": [["C", "2a", 0.0477, 0, 0.3209], ["C", "2a", 0.0569, 0.3105, 0.8724], ["C", "2a", 0.0679, 0.4903, 0.7872], ["C", "2a", 0.1487, 0.2308, 0.3299], ["C", "2a", 0.1645, 0.3063, 0.9717], ["C", "2a", 0.1892, 0.6655, 0.8021], ["C", "2a", 0.2841, 0.4822, 0.9867], ["C", "2a", 0.2871, 0.7735, 0.4112], ["C", "2a", 0.2964, 0.6616, 0.9012], ["C", "2a", 0.3305, 0.9511, 0.2511], ["C", "2a", 0.4292, 0.1582, 0.6861], ["C", "2a", 0.4498, 0.8521, 0.35], ["H", "2a", 0.022, 0.469, 0.5954], ["H", "2a", 0.0365, 0.6734, 0.1381], ["H", "2a", 0.0828, 0.3857, 0.2967], ["H", "2a", 0.1534, 0.1667, 0.038], ["H", "2a", 0.1883, 0.2609, 0.4238], ["H", "2a", 0.2008, 0.804, 0.7351], ["H", "2a", 0.3368, 0.2245, 0.7505], ["H", "2a", 0.3545, 0.8987, 0.1575], ["H", "2a", 0.3647, 0.4803, 0.0658], ["H", "2a", 0.362, 0.0913, 0.6071], ["H", "2a", 0.3893, 0.7996, 0.9119], ["H", "2a", 0.4865, 0.4929, 0.6002], ["H", "2a", 0.4962, 0.0098, 0.7265], ["O", "2a", 0.2469, 0.6927, 0.5083], ["O", "2a", 0.2928, 0.1947, 0.2534], ["N", "2a", 0.1876, 0.8345, 0.3118]], "relaxed_in": "r²SCAN+rVV10", "before_relaxation": {"source": "a measured one from the Crystallography Open Database", "space_group": "P2_1", "cell": {"a": 7.89, "b": 5.76, "c": 11.18, "beta": 90.4}, "sites": [["C", "2a", 0.0494, 0, 0.3191], ["C", "2a", 0.0532, 0.3102, 0.8718], ["C", "2a", 0.0668, 0.4858, 0.7876], ["C", "2a", 0.1514, 0.2248, 0.3238], ["C", "2a", 0.162, 0.3038, 0.9683], ["C", "2a", 0.1901, 0.6546, 0.8018], ["C", "2a", 0.284, 0.4743, 0.9822], ["C", "2a", 0.2854, 0.775, 0.41], ["C", "2a", 0.2977, 0.6468, 0.8978], ["C", "2a", 0.331, 0.9429, 0.2522], ["C", "2a", 0.434, 0.1505, 0.6854], ["C", "2a", 0.448, 0.8463, 0.3488], ["H", "2a", 0.0144, 0.4786, 0.6068], ["H", "2a", 0.0296, 0.6964, 0.137], ["H", "2a", 0.0856, 0.3536, 0.2924], ["H", "2a", 0.1536, 0.1848, 0.0242], ["H", "2a", 0.1856, 0.2604, 0.4054], ["H", "2a", 0.1997, 0.7735, 0.746], ["H", "2a", 0.3497, 0.2078, 0.7393], ["H", "2a", 0.354, 0.8795, 0.1726], ["H", "2a", 0.3562, 0.4724, 0.0483], ["H", "2a", 0.3798, 0.0902, 0.615], ["H", "2a", 0.3814, 0.7594, 0.9061], ["H", "2a", 0.4928, 0.4698, 0.6074], ["H", "2a", 0.4977, 0.0294, 0.7238], ["O", "2a", 0.2442, 0.6978, 0.5054], ["O", "2a", 0.2961, 0.1812, 0.2509], ["N", "2a", 0.1854, 0.8314, 0.3113]]}}, "values": {"formation_energy_eV_per_atom": -0.139, "energy_above_hull_meV_per_atom": 213, "cohesive_energy_eV_per_atom": 4.9, "band_gap_eV": 4.41, "gap_is_direct": true, "least_direct_gap_eV": 4.41, "density_g_per_cm3": 1.35, "volume_Å3_per_atom": 8.92, "magnetic_order": "none", "covalent_groups_of_non_metals_per_formula_unit": {"C12H13NO2": 1}, "dimensions_of_bonding": 0, "is_polar": true, "nearest_neighbours_Å": {"C–H": 1.08, "C–O": 1.21, "C–C": 1.39, "C–N": 1.4}, "neighbours": {"C1": "1 H at 1.09 Å, 1 N at 1.46 Å and 2 C at 1.51 and 1.54 Å", "C2, C5, C6, C7 and C9": "1 H at 1.08 Å and 2 C at 1.39 to 1.40 Å (C–C–C 120°)", "C3": "3 C (1 at 1.39, 1 at 1.40 and 1 at 1.51 Å)", "C4": "2 H at 1.09 and 1.10 Å (109° apart), 1 O at 1.44 Å and 1 C at 1.54 Å (O–C–C 105°)", "C8": "1 O at 1.21 Å, 1 N at 1.40 Å and 1 C at 1.53 Å", "C10": "1 H at 1.09 Å, 1 O at 1.42 Å, 1 N at 1.48 Å and 1 C at 1.55 Å", "C11": "3 H at 1.09 Å and 1 C at 1.52 Å", "C12": "1 H at 1.09 Å and 3 C (1 at 1.52, 1 at 1.53 and 1 at 1.55 Å)", "H1, H2, H3, H4, H5, H6, H7, H8, H9, H10, H11, H12 and H13": "1 C at 1.08 to 1.10 Å", "O1": "1 C at 1.21 Å", "O2": "2 C at 1.42 and 1.44 Å (109° apart)", "N": "3 C (1 at 1.40, 1 at 1.46 and 1 at 1.48 Å)"}, "lowest_mixture_of_other_formulas": [{"formula": "C", "share_of_atoms": 0.375}, {"formula": "CH4", "space_group": "I-43m", "share_of_atoms": 0.268, "formation_energy_eV_per_atom": -0.258, "structure_is_from": "the Materials Project"}, {"formula": "NH3·H2O", "space_group": "Pbca", "share_of_atoms": 0.25, "formation_energy_eV_per_atom": -0.675}, {"formula": "H2O", "space_group": "R-3", "share_of_atoms": 0.107, "formation_energy_eV_per_atom": -1.067, "structure_is_from": "the Materials Project"}], "energy_above_that_mixture_meV_per_atom": 213}, "measured": ["Measured at 100 K: a = 7.890 Å, b = 5.760 Å, c = 11.180 Å and β = 90.40° (Marsh, Acta Crystallographica B, 2009; COD 2104607). The relaxed volume is 1.7% smaller. In the measured cell, the relaxed fractional coordinates put every atom but H within 0.08 Å of its measured place, and every H within 0.22 Å. A measured place of H is often rough, above all where it was found with X-rays, which hardly see H and put it too near the atom that it is bonded to."], "notes_on_the_results": {"notes": ["The strongest bonds, judged by their lengths, form separate C₁₂H₁₃O₂N groups, and the shortest contact between those is H–H at 2.22 Å. Between atoms other than H it is C–O at 3.20 Å.", "No moments survive from a start with parallel spins.", "The band gap is direct, at the zone-boundary point k = (0.5, 0, 0). The conduction bands are as low at the zone-boundary point k = (0.5, 0, 0.5), to within 0.01 eV. Here k is in the reciprocal axes of the conventional cell."]}, "run_times": {"relaxation_and_ground_state": ["The learned potential PET-MAD, first guess at the structure, which DFT may not use (56 atoms): 38 s on 4 vCPUs (AMD EPYC).", "r²SCAN+rVV10 single point (56 atoms, 18 k-points, spin-polarised): 14 s on 16 vCPUs (AMD EPYC).", "r²SCAN+rVV10 relaxation, 2 runs (56 atoms): 20 s (90 k-points, 2 steps) and 35 s (18 k-points, 15 steps) on 16 vCPUs (AMD EPYC).", "r²SCAN+rVV10 single point with band energies, 2 runs (56 atoms, 16 k-points): 15 s (bands at 31 k-points) and 32 s (bands at 73 k-points) on 16 vCPUs (AMD EPYC).", "Together these used 33 vCPU-minutes."]}}